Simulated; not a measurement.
{"material": "amorphous P₀.₈Be₀.₂O₁.₃₄N₀.₅₇ on GaN", "family": "amorphous insulators on GaN and silicon carbide", "design": {"channel": "GaN", "host": "P", "guest": "Be", "share": 0.2, "nitrogen": 0.3}, "what": "one periodic stack of amorphous P₀.₈Be₀.₂O₁.₃₄N₀.₅₇ and GaN(0001), with two interfaces", "formula": "Be9Ga120H18N148O66P36", "method": "Quenched from the melt with the learned potential PET-MAD, and partly relaxed in r²SCAN with the channel's inner planes held. The barriers use this stack's line-up, HSE06 edges for the channel, and dielectric-dependent PBE0 edges for the vibrating glass. The channel is two mirrored halves, whose backs are capped with hydrogen and face each other across a gap.", "check_against_measurements": {"summary": "Barriers for holes were compared with 18 photoemission values from three groups, mostly of simple oxides on GaN. A change of insulator within one group's values was 0.63 eV off, against 1.03 eV for predicting no change, but among the metal oxides alone it was hardly better than predicting no change. Barriers for electrons failed the same check (1.6 eV off, no better than no change), and oxynitrides, the interface's own dipole and the other properties are unchecked.", "properties": {"barrier for holes": {"bar": "missed, with an error in a change of 0.63 eV, where 0.5 was allowed and predicting no change gives 1.03", "least_change_taken_as_resolved": "0.65 eV"}}, "failed": {"barrier for electrons": "an error in a change of 1.63 eV, against a bar of 0.50 and 1.60 for predicting no change"}}, "known_limit": "Against 12 measured cases on GaN and SiC, ten of this method's conduction edges were within about 0.8 eV, as often high as low. MgO's was about 3 eV too low, and that of an oxide of Al and Ti 1.5 eV too high. So a change in the barrier for electrons between insulators was no better than predicting none.", "caveats": ["By our own rule, a cell is partly crystallised if its cations' strongest Bragg peak is over half a perfect crystal's. Glassy ones have 0.15 to 0.4 of it, and some lie between.", "The hybrid's gaps of these glasses can miss those of real films by about 2 eV either way. Silica's is 9.9 eV against a measured 8.9 (Afanas'ev and Stesmans, 2000), and MgO's barriers on GaN are 2.3 eV for holes and 0.1 for electrons, against a measured 1.2 and 2.8 (Supardan and colleagues, 2019)."], "quench_ps": 14.4, "partly_crystallised": false, "strongest_bragg_peak_of_the_cations": 0.201, "barriers_ev": {"electrons": null, "holes": null}, "r2scan_gap_at_one_k_point_ev": 0.114, "largest_force_left_ev_angstrom": 0.061, "structure_from_learned_potential": {"lattice_angstrom": [[9.567, 5.524, 0.0], [-9.567, 5.524, 0.0], [0.0, 0.0, 48.212]], "sites_fractional": [["Ga", 0.9982, 0.4971, 0.5806], ["Ga", 0.1632, 0.8349, 0.5742], ["Ga", 0.0072, 0.0058, 0.5798], ["Ga", 0.1666, 0.3308, 0.58], ["Ga", 0.3229, 0.6532, 0.5814], ["Ga", 0.3316, 0.1705, 0.5806], ["Ga", 0.508, 0.4965, 0.5829], ["Ga", 0.6617, 0.8325, 0.5851], ["Ga", 0.4944, 0.9963, 0.5819], ["Ga", 0.6653, 0.3292, 0.5804], ["Ga", 0.8353, 0.6676, 0.5791], ["Ga", 0.8324, 0.1644, 0.5828], ["N", 0.1628, 0.667, 0.5679], ["N", 0.3316, 0.0022, 0.5683], ["N", 0.1685, 0.1692, 0.5655], ["N", 0.3411, 0.497, 0.5687], ["N", 0.492, 0.8261, 0.5706], ["N", 0.501, 0.3314, 0.5677], ["N", 0.6676, 0.671, 0.57], ["N", 0.8317, 0.9965, 0.5704], ["N", 0.6642, 0.1604, 0.5693], ["N", 0.8296, 0.4974, 0.5673], ["N", 0.9985, 0.8365, 0.5664], ["N", 0.9969, 0.3307, 0.5687], ["Ga", 0.1662, 0.6652, 0.5268], ["Ga", 0.3349, 0.0024, 0.527], ["Ga", 0.1672, 0.1673, 0.5265], ["Ga", 0.3351, 0.499, 0.528], ["Ga", 0.4994, 0.8321, 0.5287], ["Ga", 0.5001, 0.3338, 0.5276], ["Ga", 0.6659, 0.6675, 0.5285], ["Ga", 0.8327, 0.9993, 0.5287], ["Ga", 0.667, 0.1662, 0.5281], ["Ga", 0.8325, 0.4993, 0.5273], ["Ga", 0.9986, 0.8341, 0.5261], ["Ga", 0.9992, 0.3323, 0.5279], ["N", 0.0, 0.5, 0.5148], ["N", 0.1667, 0.8333, 0.5148], ["N", 0.0, 0.0, 0.5148], ["N", 0.1667, 0.3333, 0.5148], ["N", 0.3333, 0.6667, 0.5148], ["N", 0.3333, 0.1667, 0.5148], ["N", 0.5, 0.5, 0.5148], ["N", 0.6667, 0.8333, 0.5148], ["N", 0.5, 0.0, 0.5148], ["N", 0.6667, 0.3333, 0.5148], ["N", 0.8333, 0.6667, 0.5148], ["N", 0.8333, 0.1667, 0.5148], ["Ga", 0.0, 0.5, 0.4742], ["Ga", 0.1667, 0.8333, 0.4742], ["Ga", 0.0, 0.0, 0.4742], ["Ga", 0.1667, 0.3333, 0.4742], ["Ga", 0.3333, 0.6667, 0.4742], ["Ga", 0.3333, 0.1667, 0.4742], ["Ga", 0.5, 0.5, 0.4742], ["Ga", 0.6667, 0.8333, 0.4742], ["Ga", 0.5, 0.0, 0.4742], ["Ga", 0.6667, 0.3333, 0.4742], ["Ga", 0.8333, 0.6667, 0.4742], ["Ga", 0.8333, 0.1667, 0.4742], ["N", 0.1667, 0.6667, 0.4609], ["N", 0.3333, 1.0, 0.4609], ["N", 0.1667, 0.1667, 0.4609], ["N", 0.3333, 0.5, 0.4609], ["N", 0.5, 0.8333, 0.4609], ["N", 0.5, 0.3333, 0.4609], ["N", 0.6667, 0.6667, 0.4609], ["N", 0.8333, 1.0, 0.4609], ["N", 0.6667, 0.1667, 0.4609], ["N", 0.8333, 0.5, 0.4609], ["N", 0.0, 0.8333, 0.4609], ["N", 1.0, 0.3333, 0.4609], ["Ga", 0.1667, 0.6667, 0.4204], ["Ga", 0.3333, 1.0, 0.4204], ["Ga", 0.1667, 0.1667, 0.4204], ["Ga", 0.3333, 0.5, 0.4204], ["Ga", 0.5, 0.8333, 0.4204], ["Ga", 0.5, 0.3333, 0.4204], ["Ga", 0.6667, 0.6667, 0.4204], ["Ga", 0.8333, 1.0, 0.4204], ["Ga", 0.6667, 0.1667, 0.4204], ["Ga", 0.8333, 0.5, 0.4204], ["Ga", 0.0, 0.8333, 0.4204], ["Ga", 1.0, 0.3333, 0.4204], ["N", 0.0, 0.5, 0.4071], ["N", 0.1667, 0.8333, 0.4071], ["N", 0.0, 0.0, 0.4071], ["N", 0.1667, 0.3333, 0.4071], ["N", 0.3333, 0.6667, 0.4071], ["N", 0.3333, 0.1667, 0.4071], ["N", 0.5, 0.5, 0.4071], ["N", 0.6667, 0.8333, 0.4071], ["N", 0.5, 0.0, 0.4071], ["N", 0.6667, 0.3333, 0.4071], ["N", 0.8333, 0.6667, 0.4071], ["N", 0.8333, 0.1667, 0.4071], ["Ga", 0.0, 0.5, 0.3665], ["Ga", 0.1667, 0.8333, 0.3665], ["Ga", 0.0, 0.0, 0.3665], ["Ga", 0.1667, 0.3333, 0.3665], ["Ga", 0.3333, 0.6667, 0.3665], ["Ga", 0.3333, 0.1667, 0.3665], ["Ga", 0.5, 0.5, 0.3665], ["Ga", 0.6667, 0.8333, 0.3665], ["Ga", 0.5, 0.0, 0.3665], ["Ga", 0.6667, 0.3333, 0.3665], ["Ga", 0.8333, 0.6667, 0.3665], ["Ga", 0.8333, 0.1667, 0.3665], ["N", 0.1667, 0.6667, 0.3532], ["N", 0.3333, 1.0, 0.3532], ["N", 0.1667, 0.1667, 0.3532], ["N", 0.3333, 0.5, 0.3532], ["N", 0.5, 0.8333, 0.3532], ["N", 0.5, 0.3333, 0.3532], ["N", 0.6667, 0.6667, 0.3532], ["N", 0.8333, 1.0, 0.3532], ["N", 0.6667, 0.1667, 0.3532], ["N", 0.8333, 0.5, 0.3532], ["N", 0.0, 0.8333, 0.3532], ["N", 1.0, 0.3333, 0.3532], ["H", 0.3333, 1.0, 0.3321], ["H", 0.1667, 0.1667, 0.3321], ["H", 0.3333, 0.5, 0.3321], ["H", 0.5, 0.8333, 0.3321], ["H", 0.6667, 0.6667, 0.3321], ["H", 0.6667, 0.1667, 0.3321], ["H", 0.8333, 0.5, 0.3321], ["H", 0.0, 0.8333, 0.3321], ["H", 1.0, 0.3333, 0.3321], ["Ga", 0.9923, 0.4887, 0.9971], ["Ga", 0.1517, 0.8259, 0.9994], ["Ga", 0.0043, 0.0022, 0.0013], ["Ga", 0.1646, 0.3303, 0.0039], ["Ga", 0.3282, 0.6613, 0.9994], ["Ga", 0.3327, 0.174, 0.0005], ["Ga", 0.505, 0.5082, 0.9984], ["Ga", 0.6681, 0.8383, 0.9995], ["Ga", 0.4983, 0.0015, 0.0065], ["Ga", 0.6701, 0.3344, 0.9994], ["Ga", 0.832, 0.673, 0.9997], ["Ga", 0.8329, 0.1611, 0.001], ["N", 0.161, 0.661, 0.0113], ["N", 0.327, 0.9983, 0.0106], ["N", 0.1698, 0.1687, 0.0163], ["N", 0.3358, 0.4999, 0.0131], ["N", 0.4961, 0.8317, 0.0122], ["N", 0.5054, 0.3393, 0.0117], ["N", 0.6654, 0.6715, 0.0137], ["N", 0.8335, 0.9976, 0.014], ["N", 0.6656, 0.1667, 0.0145], ["N", 0.8342, 0.5038, 0.0118], ["N", 0.996, 0.8333, 0.0151], ["N", 0.9966, 0.3289, 0.0148], ["Ga", 0.1651, 0.6648, 0.0528], ["Ga", 0.3303, 0.9997, 0.054], ["Ga", 0.1665, 0.1665, 0.0553], ["Ga", 0.3346, 0.4999, 0.0539], ["Ga", 0.5, 0.8313, 0.0543], ["Ga", 0.5015, 0.3352, 0.0532], ["Ga", 0.6671, 0.6673, 0.0538], ["Ga", 0.8338, 0.9997, 0.0541], ["Ga", 0.6685, 0.1686, 0.0549], ["Ga", 0.8345, 0.5013, 0.053], ["Ga", 0.9989, 0.8332, 0.0545], ["Ga", 0.9995, 0.3332, 0.0545], ["N", 0.0, 0.5, 0.0671], ["N", 0.1667, 0.8333, 0.0671], ["N", 0.0, 0.0, 0.0671], ["N", 0.1667, 0.3333, 0.0671], ["N", 0.3333, 0.6667, 0.0671], ["N", 0.3333, 0.1667, 0.0671], ["N", 0.5, 0.5, 0.0671], ["N", 0.6667, 0.8333, 0.0671], ["N", 0.5, 0.0, 0.0671], ["N", 0.6667, 0.3333, 0.0671], ["N", 0.8333, 0.6667, 0.0671], ["N", 0.8333, 0.1667, 0.0671], ["Ga", 0.0, 0.5, 0.1077], ["Ga", 0.1667, 0.8333, 0.1077], ["Ga", 0.0, 0.0, 0.1077], ["Ga", 0.1667, 0.3333, 0.1077], ["Ga", 0.3333, 0.6667, 0.1077], ["Ga", 0.3333, 0.1667, 0.1077], ["Ga", 0.5, 0.5, 0.1077], ["Ga", 0.6667, 0.8333, 0.1077], ["Ga", 0.5, 0.0, 0.1077], ["Ga", 0.6667, 0.3333, 0.1077], ["Ga", 0.8333, 0.6667, 0.1077], ["Ga", 0.8333, 0.1667, 0.1077], ["N", 0.1667, 0.6667, 0.121], ["N", 0.3333, 1.0, 0.121], ["N", 0.1667, 0.1667, 0.121], ["N", 0.3333, 0.5, 0.121], ["N", 0.5, 0.8333, 0.121], ["N", 0.5, 0.3333, 0.121], ["N", 0.6667, 0.6667, 0.121], ["N", 0.8333, 1.0, 0.121], ["N", 0.6667, 0.1667, 0.121], ["N", 0.8333, 0.5, 0.121], ["N", 0.0, 0.8333, 0.121], ["N", 1.0, 0.3333, 0.121], ["Ga", 0.1667, 0.6667, 0.1616], ["Ga", 0.3333, 1.0, 0.1616], ["Ga", 0.1667, 0.1667, 0.1616], ["Ga", 0.3333, 0.5, 0.1616], ["Ga", 0.5, 0.8333, 0.1616], ["Ga", 0.5, 0.3333, 0.1616], ["Ga", 0.6667, 0.6667, 0.1616], ["Ga", 0.8333, 1.0, 0.1616], ["Ga", 0.6667, 0.1667, 0.1616], ["Ga", 0.8333, 0.5, 0.1616], ["Ga", 0.0, 0.8333, 0.1616], ["Ga", 1.0, 0.3333, 0.1616], ["N", 0.0, 0.5, 0.1749], ["N", 0.1667, 0.8333, 0.1749], ["N", 0.0, 0.0, 0.1749], ["N", 0.1667, 0.3333, 0.1749], ["N", 0.3333, 0.6667, 0.1749], ["N", 0.3333, 0.1667, 0.1749], ["N", 0.5, 0.5, 0.1749], ["N", 0.6667, 0.8333, 0.1749], ["N", 0.5, 0.0, 0.1749], ["N", 0.6667, 0.3333, 0.1749], ["N", 0.8333, 0.6667, 0.1749], ["N", 0.8333, 0.1667, 0.1749], ["Ga", 0.0, 0.5, 0.2155], ["Ga", 0.1667, 0.8333, 0.2155], ["Ga", 0.0, 0.0, 0.2155], ["Ga", 0.1667, 0.3333, 0.2155], ["Ga", 0.3333, 0.6667, 0.2155], ["Ga", 0.3333, 0.1667, 0.2155], ["Ga", 0.5, 0.5, 0.2155], ["Ga", 0.6667, 0.8333, 0.2155], ["Ga", 0.5, 0.0, 0.2155], ["Ga", 0.6667, 0.3333, 0.2155], ["Ga", 0.8333, 0.6667, 0.2155], ["Ga", 0.8333, 0.1667, 0.2155], ["N", 0.1667, 0.6667, 0.2288], ["N", 0.3333, 1.0, 0.2288], ["N", 0.1667, 0.1667, 0.2288], ["N", 0.3333, 0.5, 0.2288], ["N", 0.5, 0.8333, 0.2288], ["N", 0.5, 0.3333, 0.2288], ["N", 0.6667, 0.6667, 0.2288], ["N", 0.8333, 1.0, 0.2288], ["N", 0.6667, 0.1667, 0.2288], ["N", 0.8333, 0.5, 0.2288], ["N", 0.0, 0.8333, 0.2288], ["N", 1.0, 0.3333, 0.2288], ["H", 0.3333, 1.0, 0.2499], ["H", 0.1667, 0.1667, 0.2499], ["H", 0.3333, 0.5, 0.2499], ["H", 0.5, 0.8333, 0.2499], ["H", 0.6667, 0.6667, 0.2499], ["H", 0.6667, 0.1667, 0.2499], ["H", 0.8333, 0.5, 0.2499], ["H", 0.0, 0.8333, 0.2499], ["H", 1.0, 0.3333, 0.2499], ["P", 0.9169, 0.5824, 0.6325], ["N", 0.6582, 0.8678, 0.6246], ["O", 0.1764, 0.4612, 0.9241], ["O", 0.0289, 0.8294, 0.6795], ["O", 0.7865, 0.0381, 0.8315], ["O", 0.875, 0.0102, 0.9249], ["N", 0.9285, 0.505, 0.814], ["O", 0.0038, 0.8652, 0.9219], ["P", 0.9738, 0.6577, 0.8019], ["N", 0.1922, 0.0477, 0.8232], ["P", 0.0011, 0.4227, 0.8205], ["O", 0.1508, 0.3047, 0.9646], ["N", 0.5338, 0.3585, 0.6643], ["O", 0.0737, 0.7738, 0.9645], ["O", 0.7341, 0.6411, 0.7648], ["P", 0.5277, 0.5276, 0.8375], ["O", 0.3251, 0.6962, 0.8062], ["N", 0.3856, 0.8407, 0.7629], ["N", 0.4879, 0.0992, 0.6665], ["N", 0.8221, 0.1251, 0.7772], ["O", 0.9192, 0.6962, 0.6144], ["O", 0.3872, 0.8788, 0.8941], ["P", 0.809, 0.387, 0.7152], ["P", 0.3083, 0.1089, 0.7298], ["O", 0.2614, 0.9285, 0.857], ["P", 0.7296, 0.1858, 0.7626], ["O", 0.1151, 0.7086, 0.8827], ["O", 0.4455, 0.9843, 0.6188], ["O", 0.155, 0.163, 0.9225], ["N", 0.3667, 0.9578, 0.8091], ["P", 0.6784, 0.7026, 0.9473], ["O", 0.4351, 0.9236, 0.712], ["P", 0.2131, 0.4533, 0.635], ["N", 0.6754, 0.8479, 0.9584], ["O", 0.9843, 0.006, 0.7015], ["O", 0.9126, 0.0155, 0.649], ["O", 0.1439, 0.4382, 0.7112], ["O", 0.595, 0.6157, 0.8076], ["O", 0.5535, 0.5762, 0.9609], ["O", 0.1464, 0.509, 0.836], ["P", 0.8674, 0.6465, 0.7468], ["O", 0.8215, 0.2831, 0.7371], ["N", 0.962, 0.4046, 0.9613], ["O", 0.2431, 0.8972, 0.6508], ["O", 0.6875, 0.9804, 0.6665], ["O", 0.7808, 0.5152, 0.6498], ["O", 0.3715, 0.6668, 0.7125], ["O", 0.5038, 0.3864, 0.8344], ["N", 0.9201, 0.4192, 0.692], ["N", 0.4256, 0.8266, 0.6597], ["P", 0.9619, 0.7467, 0.9423], ["P", 0.2592, 0.8091, 0.8728], ["O", 0.3231, 0.4614, 0.7435], ["N", 0.8106, 0.2815, 0.9168], ["O", 0.1718, 0.1607, 0.6608], ["Be", 0.4487, 0.5422, 0.6676], ["O", 0.3316, 0.2089, 0.6184], ["O", 0.8449, 0.6838, 0.8115], ["Be", 0.6386, 0.7073, 0.8856], ["O", 0.9786, 0.2213, 0.684], ["P", 0.2256, 0.924, 0.823], ["P", 0.0355, 0.3773, 0.6856], ["P", 0.1772, 0.1798, 0.9534], ["N", 0.1542, 0.2986, 0.6188], ["O", 0.2799, 0.2039, 0.7472], ["P", 0.2803, 0.6126, 0.9321], ["P", 0.6222, 0.4117, 0.6373], ["Be", 0.7296, 0.9713, 0.8014], ["O", 0.3312, 0.6248, 0.9623], ["O", 0.6172, 0.1373, 0.8781], ["O", 0.4019, 0.207, 0.7044], ["O", 0.9171, 0.2973, 0.8408], ["P", 0.8942, 0.145, 0.8502], ["P", 0.447, 0.7718, 0.8875], ["P", 0.0258, 0.9027, 0.7112], ["P", 0.5694, 0.8265, 0.6553], ["N", 0.8199, 0.7089, 0.9604], ["O", 0.0666, 0.2567, 0.752], ["Be", 0.3549, 0.7793, 0.6972], ["N", 0.0566, 0.0359, 0.965], ["O", 0.6542, 0.2765, 0.7016], ["P", 0.1322, 0.7836, 0.6711], ["P", 0.4139, 0.963, 0.6498], ["N", 0.9798, 0.6625, 0.7691], ["Be", 0.0165, 0.1055, 0.6757], ["N", 0.7965, 0.5072, 0.7288], ["O", 0.6916, 0.307, 0.962], ["O", 0.3692, 0.4589, 0.6929], ["N", 0.9126, 0.779, 0.7277], ["N", 0.3887, 0.5393, 0.8383], ["O", 0.775, 0.8549, 0.7923], ["P", 0.092, 0.1037, 0.8238], ["P", 0.3093, 0.6153, 0.8338], ["O", 0.6296, 0.62, 0.8604], ["P", 0.3084, 0.5114, 0.7152], ["O", 0.6595, 0.0113, 0.9182], ["O", 0.1948, 0.7376, 0.6926], ["O", 0.0868, 0.0328, 0.6145], ["P", 0.7382, 0.7052, 0.7939], ["N", 0.1266, 0.4574, 0.6595], ["N", 0.4096, 0.666, 0.9113], ["N", 0.1851, 0.9694, 0.7196], ["O", 0.3273, 0.2256, 0.9639], ["O", 0.4155, 0.0821, 0.7462], ["O", 0.5949, 0.5084, 0.6185], ["P", 0.5207, 0.2336, 0.6832], ["Be", 0.0823, 0.3788, 0.9479], ["P", 0.1847, 0.1731, 0.6298], ["O", 0.6208, 0.0516, 0.7452], ["O", 0.3707, 0.5116, 0.6394], ["O", 0.5676, 0.7031, 0.6687], ["O", 0.5921, 0.8204, 0.877], ["N", 0.0392, 0.1437, 0.8505], ["N", 0.3367, 0.7274, 0.8591], ["Be", 0.0131, 0.0059, 0.9305], ["O", 0.9309, 0.4712, 0.6171], ["Be", 0.2244, 0.3051, 0.7494], ["O", 0.6374, 0.3068, 0.6188], ["P", 0.4564, 0.9618, 0.7421], ["O", 0.2077, 0.5505, 0.6114], ["P", 0.7851, 0.015, 0.6394], ["P", 0.8124, 0.2896, 0.9495], ["P", 0.417, 0.8617, 0.7953], ["O", 0.9363, 0.6186, 0.9256], ["O", 0.6688, 0.2493, 0.7798], ["O", 0.0457, 0.6548, 0.6515], ["P", 0.9882, 0.2099, 0.7791], ["P", 0.756, 0.9996, 0.9417], ["O", 0.0397, 0.3608, 0.7947], ["N", 0.1023, 0.7718, 0.8183], ["O", 0.8092, 0.1401, 0.6218], ["O", 0.5665, 0.9051, 0.802], ["Be", 0.0741, 0.6507, 0.9127], ["O", 0.6831, 0.699, 0.916], ["O", 0.2052, 0.696, 0.9301], ["N", 0.0478, 0.1259, 0.7948], ["N", 0.7853, 0.1294, 0.9623], ["P", 0.7235, 0.1514, 0.8976], ["O", 0.847, 0.1367, 0.8805]]}, "structure_after_r2scan": {"lattice_angstrom": [[9.567, 5.524, 0.0], [-9.567, 5.524, 0.0], [0.0, 0.0, 48.212]], "sites_fractional": [["Ga", 0.0019, 0.4993, 0.5819], ["Ga", 0.1639, 0.8372, 0.5757], ["Ga", 0.0083, 0.0073, 0.5803], ["Ga", 0.1674, 0.3319, 0.5807], ["Ga", 0.3232, 0.6541, 0.5819], ["Ga", 0.3329, 0.1719, 0.5812], ["Ga", 0.5095, 0.4985, 0.5838], ["Ga", 0.6635, 0.8353, 0.5857], ["Ga", 0.4933, 0.9974, 0.583], ["Ga", 0.667, 0.3316, 0.5812], ["Ga", 0.8367, 0.6687, 0.5796], ["Ga", 0.8329, 0.1664, 0.5835], ["N", 0.1638, 0.6696, 0.5679], ["N", 0.332, 0.004, 0.5681], ["N", 0.1698, 0.1708, 0.5657], ["N", 0.3423, 0.4983, 0.5689], ["N", 0.4927, 0.8281, 0.5709], ["N", 0.5025, 0.3335, 0.5681], ["N", 0.669, 0.6729, 0.5702], ["N", 0.8333, 0.9993, 0.5704], ["N", 0.664, 0.1615, 0.5698], ["N", 0.8319, 0.4989, 0.5676], ["N", 0.9993, 0.8383, 0.5665], ["N", 0.9974, 0.3321, 0.5689], ["Ga", 0.1661, 0.6657, 0.5273], ["Ga", 0.3347, 0.0024, 0.5274], ["Ga", 0.1674, 0.1675, 0.5268], ["Ga", 0.3353, 0.4991, 0.5284], ["Ga", 0.4992, 0.8324, 0.5292], ["Ga", 0.5003, 0.334, 0.5281], ["Ga", 0.666, 0.6677, 0.5289], ["Ga", 0.8329, 0.9997, 0.5291], ["Ga", 0.6667, 0.1662, 0.5287], ["Ga", 0.8327, 0.4994, 0.5278], ["Ga", 0.999, 0.8343, 0.5265], ["Ga", 0.9992, 0.3325, 0.5283], ["N", 0.0, 0.5, 0.5148], ["N", 0.1667, 0.8333, 0.5148], ["N", 0.0, 0.0, 0.5148], ["N", 0.1667, 0.3333, 0.5148], ["N", 0.3333, 0.6667, 0.5148], ["N", 0.3333, 0.1667, 0.5148], ["N", 0.5, 0.5, 0.5148], ["N", 0.6667, 0.8333, 0.5148], ["N", 0.5, 0.0, 0.5148], ["N", 0.6667, 0.3333, 0.5148], ["N", 0.8333, 0.6667, 0.5148], ["N", 0.8333, 0.1667, 0.5148], ["Ga", 0.0, 0.5, 0.4742], ["Ga", 0.1667, 0.8333, 0.4742], ["Ga", 0.0, 0.0, 0.4742], ["Ga", 0.1667, 0.3333, 0.4742], ["Ga", 0.3333, 0.6667, 0.4742], ["Ga", 0.3333, 0.1667, 0.4742], ["Ga", 0.5, 0.5, 0.4742], ["Ga", 0.6667, 0.8333, 0.4742], ["Ga", 0.5, 0.0, 0.4742], ["Ga", 0.6667, 0.3333, 0.4742], ["Ga", 0.8333, 0.6667, 0.4742], ["Ga", 0.8333, 0.1667, 0.4742], ["N", 0.1667, 0.6667, 0.4609], ["N", 0.3333, 1.0, 0.4609], ["N", 0.1667, 0.1667, 0.4609], ["N", 0.3333, 0.5, 0.4609], ["N", 0.5, 0.8333, 0.4609], ["N", 0.5, 0.3333, 0.4609], ["N", 0.6667, 0.6667, 0.4609], ["N", 0.8333, 1.0, 0.4609], ["N", 0.6667, 0.1667, 0.4609], ["N", 0.8333, 0.5, 0.4609], ["N", 0.0, 0.8333, 0.4609], ["N", 1.0, 0.3333, 0.4609], ["Ga", 0.1667, 0.6667, 0.4204], ["Ga", 0.3333, 1.0, 0.4204], ["Ga", 0.1667, 0.1667, 0.4204], ["Ga", 0.3333, 0.5, 0.4204], ["Ga", 0.5, 0.8333, 0.4204], ["Ga", 0.5, 0.3333, 0.4204], ["Ga", 0.6667, 0.6667, 0.4204], ["Ga", 0.8333, 1.0, 0.4204], ["Ga", 0.6667, 0.1667, 0.4204], ["Ga", 0.8333, 0.5, 0.4204], ["Ga", 0.0, 0.8333, 0.4204], ["Ga", 1.0, 0.3333, 0.4204], ["N", 0.0, 0.5, 0.4071], ["N", 0.1667, 0.8333, 0.4071], ["N", 0.0, 0.0, 0.4071], ["N", 0.1667, 0.3333, 0.4071], ["N", 0.3333, 0.6667, 0.4071], ["N", 0.3333, 0.1667, 0.4071], ["N", 0.5, 0.5, 0.4071], ["N", 0.6667, 0.8333, 0.4071], ["N", 0.5, 0.0, 0.4071], ["N", 0.6667, 0.3333, 0.4071], ["N", 0.8333, 0.6667, 0.4071], ["N", 0.8333, 0.1667, 0.4071], ["Ga", 0.0, 0.5, 0.3665], ["Ga", 0.1667, 0.8333, 0.3665], ["Ga", 0.0, 0.0, 0.3665], ["Ga", 0.1667, 0.3333, 0.3665], ["Ga", 0.3333, 0.6667, 0.3665], ["Ga", 0.3333, 0.1667, 0.3665], ["Ga", 0.5, 0.5, 0.3665], ["Ga", 0.6667, 0.8333, 0.3665], ["Ga", 0.5, 0.0, 0.3665], ["Ga", 0.6667, 0.3333, 0.3665], ["Ga", 0.8333, 0.6667, 0.3665], ["Ga", 0.8333, 0.1667, 0.3665], ["N", 0.1667, 0.6667, 0.3532], ["N", 0.3333, 1.0, 0.3532], ["N", 0.1667, 0.1667, 0.3532], ["N", 0.3333, 0.5, 0.3532], ["N", 0.5, 0.8333, 0.3532], ["N", 0.5, 0.3333, 0.3532], ["N", 0.6667, 0.6667, 0.3532], ["N", 0.8333, 1.0, 0.3532], ["N", 0.6667, 0.1667, 0.3532], ["N", 0.8333, 0.5, 0.3532], ["N", 0.0, 0.8333, 0.3532], ["N", 1.0, 0.3333, 0.3532], ["H", 0.3333, 1.0, 0.3321], ["H", 0.1667, 0.1667, 0.3321], ["H", 0.3333, 0.5, 0.3321], ["H", 0.5, 0.8333, 0.3321], ["H", 0.6667, 0.6667, 0.3321], ["H", 0.6667, 0.1667, 0.3321], ["H", 0.8333, 0.5, 0.3321], ["H", 0.0, 0.8333, 0.3321], ["H", 1.0, 0.3333, 0.3321], ["Ga", 0.9932, 0.4885, 0.9963], ["Ga", 0.1503, 0.8237, 0.9987], ["Ga", 0.0076, 0.0017, 0.0013], ["Ga", 0.1645, 0.3287, 0.0036], ["Ga", 0.3282, 0.6599, 0.9987], ["Ga", 0.3338, 0.1733, 0.0006], ["Ga", 0.5047, 0.5058, 0.9981], ["Ga", 0.6692, 0.8362, 0.9993], ["Ga", 0.5003, 0.0007, 0.0055], ["Ga", 0.6708, 0.3328, 0.9992], ["Ga", 0.8321, 0.6706, 0.9994], ["Ga", 0.834, 0.1604, 0.0008], ["N", 0.1623, 0.6604, 0.0114], ["N", 0.3279, 0.9969, 0.0104], ["N", 0.1717, 0.1691, 0.0166], ["N", 0.3358, 0.4985, 0.0129], ["N", 0.4969, 0.8305, 0.0121], ["N", 0.507, 0.3384, 0.012], ["N", 0.6658, 0.6698, 0.0138], ["N", 0.8354, 0.9968, 0.0139], ["N", 0.6666, 0.1658, 0.0146], ["N", 0.8348, 0.502, 0.0118], ["N", 0.9958, 0.831, 0.0151], ["N", 0.9976, 0.3283, 0.0148], ["Ga", 0.1651, 0.6646, 0.0525], ["Ga", 0.3303, 0.9993, 0.0536], ["Ga", 0.1666, 0.1668, 0.0553], ["Ga", 0.3345, 0.4997, 0.0535], ["Ga", 0.4998, 0.8311, 0.0538], ["Ga", 0.5019, 0.3353, 0.053], ["Ga", 0.6672, 0.6671, 0.0536], ["Ga", 0.8341, 0.9996, 0.0538], ["Ga", 0.6683, 0.1684, 0.0547], ["Ga", 0.8346, 0.5012, 0.0527], ["Ga", 0.9987, 0.8328, 0.0543], ["Ga", 0.9996, 0.3332, 0.0543], ["N", 0.0, 0.5, 0.0671], ["N", 0.1667, 0.8333, 0.0671], ["N", 0.0, 0.0, 0.0671], ["N", 0.1667, 0.3333, 0.0671], ["N", 0.3333, 0.6667, 0.0671], ["N", 0.3333, 0.1667, 0.0671], ["N", 0.5, 0.5, 0.0671], ["N", 0.6667, 0.8333, 0.0671], ["N", 0.5, 0.0, 0.0671], ["N", 0.6667, 0.3333, 0.0671], ["N", 0.8333, 0.6667, 0.0671], ["N", 0.8333, 0.1667, 0.0671], ["Ga", 0.0, 0.5, 0.1077], ["Ga", 0.1667, 0.8333, 0.1077], ["Ga", 0.0, 0.0, 0.1077], ["Ga", 0.1667, 0.3333, 0.1077], ["Ga", 0.3333, 0.6667, 0.1077], ["Ga", 0.3333, 0.1667, 0.1077], ["Ga", 0.5, 0.5, 0.1077], ["Ga", 0.6667, 0.8333, 0.1077], ["Ga", 0.5, 0.0, 0.1077], ["Ga", 0.6667, 0.3333, 0.1077], ["Ga", 0.8333, 0.6667, 0.1077], ["Ga", 0.8333, 0.1667, 0.1077], ["N", 0.1667, 0.6667, 0.121], ["N", 0.3333, 1.0, 0.121], ["N", 0.1667, 0.1667, 0.121], ["N", 0.3333, 0.5, 0.121], ["N", 0.5, 0.8333, 0.121], ["N", 0.5, 0.3333, 0.121], ["N", 0.6667, 0.6667, 0.121], ["N", 0.8333, 1.0, 0.121], ["N", 0.6667, 0.1667, 0.121], ["N", 0.8333, 0.5, 0.121], ["N", 0.0, 0.8333, 0.121], ["N", 1.0, 0.3333, 0.121], ["Ga", 0.1667, 0.6667, 0.1616], ["Ga", 0.3333, 1.0, 0.1616], ["Ga", 0.1667, 0.1667, 0.1616], ["Ga", 0.3333, 0.5, 0.1616], ["Ga", 0.5, 0.8333, 0.1616], ["Ga", 0.5, 0.3333, 0.1616], ["Ga", 0.6667, 0.6667, 0.1616], ["Ga", 0.8333, 1.0, 0.1616], ["Ga", 0.6667, 0.1667, 0.1616], ["Ga", 0.8333, 0.5, 0.1616], ["Ga", 0.0, 0.8333, 0.1616], ["Ga", 1.0, 0.3333, 0.1616], ["N", 0.0, 0.5, 0.1749], ["N", 0.1667, 0.8333, 0.1749], ["N", 0.0, 0.0, 0.1749], ["N", 0.1667, 0.3333, 0.1749], ["N", 0.3333, 0.6667, 0.1749], ["N", 0.3333, 0.1667, 0.1749], ["N", 0.5, 0.5, 0.1749], ["N", 0.6667, 0.8333, 0.1749], ["N", 0.5, 0.0, 0.1749], ["N", 0.6667, 0.3333, 0.1749], ["N", 0.8333, 0.6667, 0.1749], ["N", 0.8333, 0.1667, 0.1749], ["Ga", 0.0, 0.5, 0.2155], ["Ga", 0.1667, 0.8333, 0.2155], ["Ga", 0.0, 0.0, 0.2155], ["Ga", 0.1667, 0.3333, 0.2155], ["Ga", 0.3333, 0.6667, 0.2155], ["Ga", 0.3333, 0.1667, 0.2155], ["Ga", 0.5, 0.5, 0.2155], ["Ga", 0.6667, 0.8333, 0.2155], ["Ga", 0.5, 0.0, 0.2155], ["Ga", 0.6667, 0.3333, 0.2155], ["Ga", 0.8333, 0.6667, 0.2155], ["Ga", 0.8333, 0.1667, 0.2155], ["N", 0.1667, 0.6667, 0.2288], ["N", 0.3333, 1.0, 0.2288], ["N", 0.1667, 0.1667, 0.2288], ["N", 0.3333, 0.5, 0.2288], ["N", 0.5, 0.8333, 0.2288], ["N", 0.5, 0.3333, 0.2288], ["N", 0.6667, 0.6667, 0.2288], ["N", 0.8333, 1.0, 0.2288], ["N", 0.6667, 0.1667, 0.2288], ["N", 0.8333, 0.5, 0.2288], ["N", 0.0, 0.8333, 0.2288], ["N", 1.0, 0.3333, 0.2288], ["H", 0.3333, 1.0, 0.2499], ["H", 0.1667, 0.1667, 0.2499], ["H", 0.3333, 0.5, 0.2499], ["H", 0.5, 0.8333, 0.2499], ["H", 0.6667, 0.6667, 0.2499], ["H", 0.6667, 0.1667, 0.2499], ["H", 0.8333, 0.5, 0.2499], ["H", 0.0, 0.8333, 0.2499], ["H", 1.0, 0.3333, 0.2499], ["P", 0.9229, 0.5895, 0.6332], ["N", 0.6622, 0.8757, 0.6246], ["O", 0.1771, 0.4483, 0.9243], ["O", 0.0221, 0.82, 0.6818], ["O", 0.7875, 0.0373, 0.8315], ["O", 0.8859, 0.01, 0.9281], ["N", 0.9282, 0.5047, 0.8171], ["O", 0.0074, 0.8554, 0.923], ["P", 0.9778, 0.6565, 0.804], ["N", 0.1907, 0.0406, 0.8212], ["P", 0.0033, 0.4221, 0.8207], ["O", 0.1401, 0.2896, 0.9649], ["N", 0.5396, 0.365, 0.6647], ["O", 0.0595, 0.7454, 0.9656], ["O", 0.7383, 0.6386, 0.7667], ["P", 0.5311, 0.526, 0.8376], ["O", 0.3317, 0.6958, 0.8053], ["N", 0.3881, 0.8451, 0.7624], ["N", 0.4995, 0.1081, 0.6658], ["N", 0.8268, 0.1266, 0.7765], ["O", 0.9259, 0.7018, 0.6142], ["O", 0.3847, 0.8723, 0.8946], ["P", 0.8129, 0.3919, 0.7157], ["P", 0.3114, 0.1118, 0.7295], ["O", 0.2706, 0.9366, 0.8572], ["P", 0.7339, 0.1879, 0.7623], ["O", 0.1141, 0.7147, 0.8817], ["O", 0.4274, 0.9831, 0.6186], ["O", 0.1622, 0.1555, 0.923], ["N", 0.3739, 0.9561, 0.8098], ["P", 0.6755, 0.6961, 0.9471], ["O", 0.4356, 0.9297, 0.7118], ["P", 0.2123, 0.4553, 0.6351], ["N", 0.676, 0.8424, 0.9588], ["O", 0.9872, 0.0071, 0.7024], ["O", 0.9154, 0.0239, 0.6498], ["O", 0.1487, 0.4543, 0.7115], ["O", 0.6041, 0.6239, 0.8092], ["O", 0.55, 0.5713, 0.9611], ["O", 0.1515, 0.5056, 0.8351], ["P", 0.8727, 0.6496, 0.7487], ["O", 0.8266, 0.288, 0.7371], ["N", 0.9594, 0.3961, 0.9615], ["O", 0.2463, 0.909, 0.6549], ["O", 0.6892, 0.9862, 0.6667], ["O", 0.7865, 0.5258, 0.6503], ["O", 0.3822, 0.6746, 0.7135], ["O", 0.5028, 0.3845, 0.8328], ["N", 0.9198, 0.4207, 0.6916], ["N", 0.4272, 0.8328, 0.6589], ["P", 0.956, 0.7309, 0.9421], ["P", 0.2605, 0.8114, 0.8722], ["O", 0.3288, 0.4638, 0.7427], ["N", 0.8106, 0.2724, 0.9169], ["O", 0.1745, 0.1617, 0.6612], ["Be", 0.4474, 0.5524, 0.6669], ["O", 0.3322, 0.2101, 0.6187], ["O", 0.8542, 0.6905, 0.8135], ["Be", 0.6345, 0.6993, 0.8853], ["O", 0.9902, 0.2294, 0.686], ["P", 0.2319, 0.923, 0.823], ["P", 0.0392, 0.3837, 0.6864], ["P", 0.1845, 0.1767, 0.9537], ["N", 0.1546, 0.2993, 0.6193], ["O", 0.2806, 0.2054, 0.7467], ["P", 0.2748, 0.6024, 0.9312], ["P", 0.6281, 0.4189, 0.638], ["Be", 0.7359, 0.9733, 0.8006], ["O", 0.3226, 0.6192, 0.9619], ["O", 0.6183, 0.1267, 0.8781], ["O", 0.4025, 0.207, 0.7036], ["O", 0.9251, 0.2955, 0.8411], ["P", 0.8992, 0.1418, 0.8496], ["P", 0.4425, 0.7647, 0.887], ["P", 0.0279, 0.9043, 0.7128], ["P", 0.5704, 0.8337, 0.6552], ["N", 0.8155, 0.6986, 0.9602], ["O", 0.072, 0.2641, 0.7514], ["Be", 0.3527, 0.781, 0.7], ["N", 0.0765, 0.0279, 0.966], ["O", 0.6553, 0.2835, 0.7029], ["P", 0.1336, 0.786, 0.6733], ["P", 0.4141, 0.9692, 0.6504], ["N", 0.9813, 0.6597, 0.7713], ["Be", 0.0206, 0.1097, 0.6774], ["N", 0.8061, 0.5146, 0.7294], ["O", 0.6908, 0.3036, 0.962], ["O", 0.3664, 0.4651, 0.6916], ["N", 0.9201, 0.788, 0.7315], ["N", 0.396, 0.545, 0.8397], ["O", 0.7867, 0.8596, 0.793], ["P", 0.0963, 0.1028, 0.823], ["P", 0.3135, 0.6158, 0.8331], ["O", 0.6307, 0.6089, 0.8616], ["P", 0.3126, 0.518, 0.7151], ["O", 0.6664, 0.003, 0.9177], ["O", 0.1939, 0.7323, 0.6938], ["O", 0.0864, 0.0336, 0.615], ["P", 0.7471, 0.7095, 0.7954], ["N", 0.1277, 0.4608, 0.6595], ["N", 0.4069, 0.6601, 0.9112], ["N", 0.1897, 0.9704, 0.7194], ["O", 0.3359, 0.2375, 0.9648], ["O", 0.4202, 0.0886, 0.7463], ["O", 0.5996, 0.5143, 0.6189], ["P", 0.526, 0.2388, 0.6834], ["Be", 0.0777, 0.3678, 0.9473], ["P", 0.1853, 0.1739, 0.6304], ["O", 0.6245, 0.0549, 0.7446], ["O", 0.3718, 0.5189, 0.6383], ["O", 0.569, 0.71, 0.6683], ["O", 0.5884, 0.8124, 0.8771], ["N", 0.0407, 0.1349, 0.8505], ["N", 0.3343, 0.7255, 0.8587], ["Be", 0.0215, 0.9975, 0.9316], ["O", 0.9328, 0.4759, 0.6179], ["Be", 0.228, 0.3085, 0.7489], ["O", 0.6444, 0.3149, 0.6194], ["P", 0.4605, 0.968, 0.742], ["O", 0.2026, 0.5479, 0.6108], ["P", 0.7881, 0.0218, 0.64], ["P", 0.8094, 0.283, 0.9492], ["P", 0.4235, 0.8625, 0.7947], ["O", 0.9292, 0.6063, 0.9244], ["O", 0.6721, 0.2492, 0.7799], ["O", 0.0543, 0.6647, 0.6512], ["P", 0.9931, 0.2155, 0.7783], ["P", 0.7583, 0.9944, 0.942], ["O", 0.0364, 0.3656, 0.7935], ["N", 0.1114, 0.7673, 0.8201], ["O", 0.8124, 0.1474, 0.6223], ["O", 0.5728, 0.904, 0.8005], ["Be", 0.0676, 0.6443, 0.9102], ["O", 0.6818, 0.6949, 0.9161], ["O", 0.1926, 0.6782, 0.9286], ["N", 0.057, 0.1394, 0.795], ["N", 0.778, 0.1212, 0.9628], ["P", 0.7278, 0.1429, 0.8969], ["O", 0.8527, 0.1327, 0.8805]]}, "definitions": "The barrier for holes is the channel's valence edge less the insulator's, and that for electrons is the insulator's conduction edge less the channel's. By our own rule, the glass's valence edge passes over one filled level for every 20 anions, which in oxides usually puts it 0.2 to 0.7 eV under the highest, and with nitrogen can put it further. Its conduction edge passes over up to as many empty levels that are spread over fewer than ten atoms.", "notes_on_the_results": {"why_null": "Most of this design's stacks have no gap, so charge can cross their interfaces and pin the line-up. The mean barriers are left null, as are those of each stack with no gap."}, "run_times": ["r²SCAN and HSE06 on the channel's crystal (4 atoms): 11 s on 16 vCPUs (Intel Xeon).", "melt, quench and vibrations of the glass with PET-MAD, 6 runs (117 atoms): 3,061 to 3,992 s each on 4 vCPUs (AMD EPYC).", "r²SCAN relaxation of the glass in the DFT code, 6 runs (117 atoms): 404 to 1,073 s each on 16 vCPUs (Intel Xeon).", "levels of the glass in the DFT code, once with HSE06 and twice with dielectric-dependent PBE0, 6 runs (117 atoms): 162 to 527 s each on 16 vCPUs (AMD EPYC, Intel Xeon).", "melt and quench of the insulator on the channel with PET-MAD, 10 runs (307 atoms): 1,190 to 2,684 s each on 16 vCPUs (AMD EPYC, Intel Xeon).", "r²SCAN relaxation of the stack in the DFT code, 10 runs (397 atoms): 537 to 1,318 s each on 16 vCPUs (AMD EPYC, Intel Xeon)."]}